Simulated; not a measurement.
{"formula": "C15H12N2O6", "space_group": "P-1", "property": "band gap", "method": {"name": "HSE06, without phonons or spin–orbit coupling, but for the values that name the coupling", "program": "dft", "known_error": ""}, "notes": ["Coordinates of k are in the reciprocal axes of the conventional cell."], "structure": {"cell": {"a": 6.598, "b": 8.084, "c": 12.836, "alpha": 76.11, "beta": 78.27, "gamma": 79.93}, "sites": [["C", "2i", 0.0546, 0.2683, 0.0206], ["C", "2i", 0.0578, 0.107, 0.2236], ["C", "2i", 0.1503, 0.1283, 0.1036], ["C", "2i", 0.2618, 0.2829, 0.0429], ["C", "2i", 0.2718, 0.6934, 0.4665], ["C", "2i", 0.284, 0.4027, 0.1119], ["C", "2i", 0.2824, 0.4936, 0.3349], ["C", "2i", 0.3066, 0.2797, 0.6362], ["C", "2i", 0.3651, 0.6121, 0.3825], ["C", "2i", 0.3758, 0.484, 0.7495], ["C", "2i", 0.3952, 0.7872, 0.5006], ["C", "2i", 0.3978, 0.1392, 0.2522], ["C", "2i", 0.3979, 0.2002, 0.5495], ["C", "2i", 0.4289, 0.3746, 0.668], ["C", "2i", 0.4386, 0.3202, 0.1896], ["H", "2i", 0.0499, 0.2355, 0.9444], ["H", "2i", 0.0793, 0.6519, 0.9449], ["H", "2i", 0.1132, 0.6793, 0.5072], ["H", "2i", 0.1326, 0.4405, 0.1589], ["H", "2i", 0.1459, 0.2711, 0.6748], ["H", "2i", 0.3372, 0.5209, 0.0599], ["H", "2i", 0.3042, 0.1294, 0.52], ["H", "2i", 0.3275, 0.8479, 0.5688], ["H", "2i", 0.3959, 0.2516, 0.983], ["H", "2i", 0.4028, 0.6976, 0.8559], ["H", "2i", 0.4679, 0.0464, 0.2017], ["H", "2i", 0.4691, 0.1037, 0.325], ["O", "2i", 0.1099, 0.4497, 0.3549], ["O", "2i", 0.1218, 0.9164, 0.743], ["O", "2i", 0.1799, 0.1195, 0.2914], ["O", "2i", 0.2155, 0.5047, 0.8135], ["O", "2i", 0.2563, 0.8377, 0.1453], ["O", "2i", 0.2902, 0.9651, 0.9746], ["N", "2i", 0.2375, 0.966, 0.0717], ["N", "2i", 0.4482, 0.4358, 0.2592]], "relaxed_in": "r²SCAN+rVV10", "starting_structure": "a measured one from the Crystallography Open Database"}, "values": {"band_gap_eV": 3.87, "gap_type": "direct", "valence_top_at": "zone-boundary point k = (0, 0.5, 0)", "conduction_bottom_at": "zone-boundary point k = (0, 0.5, 0)", "least_direct_gap_eV": 3.87, "band_gap_with_spin_orbit_eV": 3.87}, "ground_state": {"method": "r²SCAN+rVV10", "program": "dft", "energy_above_hull_meV_per_atom": 339, "band_gap_eV": 2.92, "magnetic_order": "none"}, "notes_on_the_results": {"notes": ["Spin–orbit coupling doesn't change the gap in r²SCAN on this structure, and so is taken not to change HSE06's."]}, "run_times": {"this_property": ["HSE06 single point with band energies (70 atoms, 18 k-points, bands at 6 k-points): 78 s on 32 vCPUs (Intel Xeon).", "r²SCAN single point, 2 runs (70 atoms): 23 s (18 k-points) and 30 s (72 k-points) on 16 vCPUs (Intel Xeon).", "r²SCAN single point with band energies, 3 runs (70 atoms, 18 k-points): from 45 s (bands at 50 k-points) to 95 s (bands at 60 k-points) on 16 vCPUs (Intel Xeon), summing to 3.2 min.", "r²SCAN+SOC single point with band energies (70 atoms, 18 k-points, with a search for the band edges over many further k-points): 37 s on 16 vCPUs (Intel Xeon).", "Together these used 2.0 vCPU-hours.", "Of these, the runs added for a study of the band edges with spin–orbit coupling (methods run: r²SCAN, r²SCAN+SOC) used 76 vCPU-minutes.", "A calculation may also rest on runs that weren't added for it."]}}